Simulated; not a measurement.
{"formula": "AgPdF4", "space_group": "C2/c", "property": "electric field gradients and quadrupole couplings", "method": {"name": "r²SCAN", "program": "dft", "known_error": "In our tests on 74 crystals, none a known magnet or with a U, 83 quadrupole couplings lay typically 10% from the measured ones, but small ones can be far off, and in four salts with nearly degenerate d orbitals Fe's Mössbauer splittings were mostly 1.6 to 3 times too large."}, "notes": ["The gradients are for atoms at rest. Vzz is the tensor's principal value of largest size. A site's number counts its element's sites in the structure's order.", "The gradients are those of the magnetic state, whose order, uneven filling of the orbitals or slight distortion can give a site a gradient or an asymmetry that the structure's symmetry forbids. Where it makes a site's atoms differ, the largest is given.", "The remaining notes are on the crystal's structure and ground state.", "r²SCAN can choose the wrong magnetic order, or give one to a crystal that really has none."], "caution": "Some of these results are doubtful; see the notes after them.", "structure": {"cell": {"a": 7.368, "b": 10.86, "c": 5.586, "beta": 130.52}, "sites": [["Ag", "4e", 0, 0.1653, 0.25], ["Pd", "4e", 0, 0.5799, 0.25], ["F", "8f", 0.178, 0.2972, 0.7212], ["F", "8f", 0.203, 0.4529, 0.2636]], "relaxed_in": "r²SCAN", "starting_structure": "a calculated one from the Alexandria database"}, "values": {"sites": {"Ag": {"Vzz_1e21_V_per_m2": 5.76, "asymmetry": 0.65, "Vzz_axis": "along b"}, "Pd": {"Vzz_1e21_V_per_m2": null}, "F1": {"Vzz_1e21_V_per_m2": 19.1, "asymmetry": 0.2}, "F2": {"Vzz_1e21_V_per_m2": -12.2, "asymmetry": 0.92}}}, "ground_state": {"method": "r²SCAN", "program": "dft", "energy_above_hull_meV_per_atom": 48, "magnetic_order": "antiferromagnetic"}, "notes_on_the_results": {"notes": ["In 10²¹ V/m², Vzz comes out as −7.61 (asymmetry 0.33) at Pd. That isn't given as a value, since it's what is left of large parts that cancel, on which our codes have disagreed.", "By Löwdin's projections, Ag's d orbitals hold 9.86 electrons, and dxy + dx²−y² − (dxz + dyz)/2 − dz² is −0.02, with z along the axis of Vzz. These counts move charge from anions to cations, so they compare only between sites with like neighbours, and to about 0.03 electron. A positive imbalance makes Vzz more positive, but uneven p orbitals, which aren't counted, often outweigh it.", "Where the asymmetry is near 1, Vzz's sign and axis say little.", "The remaining notes are on the crystal's structure and ground state.", "Another structure of this formula, one from Alexandria in space group P2_1/c, lies 36 meV per atom below the crystal.", "In its magnetic order, a distortion strains the crystal by up to 0.2%, which is averaged out in the structure that is given.", "Without a U, the gap in r²SCAN of a compound with moments on an open d shell can be several times too narrow."]}, "run_times": {"this_property": ["r²SCAN single point with electric field gradients (24 atoms, 128 k-points, spin-polarised): 86 s on 16 vCPUs (Intel Xeon).", "r²SCAN single point (24 atoms, 128 k-points, spin-polarised): 2.2 min on 16 vCPUs (Intel Xeon).", "Together these used 58 vCPU-minutes."]}}